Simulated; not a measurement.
{"material": "amorphous Sm₀.₆Hf₀.₄O₁.₇ on 4H-SiC", "family": "amorphous insulators on GaN and silicon carbide", "design": {"channel": "4H-SiC", "host": "Sm", "guest": "Hf", "share": 0.4, "nitrogen": 0}, "what": "one periodic stack of amorphous Sm₀.₆Hf₀.₄O₁.₇ and 4H-SiC(0001), with two interfaces", "formula": "Hf13Sm20C120H24O68Si120", "method": "Quenched from the melt with the learned potential PET-MAD, and partly relaxed in r²SCAN (our DFT code) with the channel's inner planes held. The barriers use this stack's line-up, HSE06 edges for the channel, and dielectric-dependent PBE0 edges for the vibrating glass. The channel is two mirrored halves, whose backs are capped with hydrogen and face each other across a gap.", "check_against_measurements": {"summary": "Barriers for holes were compared with 18 photoemission values from three groups, mostly of simple oxides on GaN. A change of insulator within one group's values was 0.63 eV off, against 1.03 eV for predicting no change, but among the metal oxides alone it was hardly better than predicting no change. Barriers for electrons failed the same check (1.6 eV off, no better than no change), and oxynitrides, the interface's own dipole and the other properties are unchecked.", "properties": {"barrier for holes": {"bar": "missed, with an error in a change of 0.63 eV, where 0.5 was allowed and predicting no change gives 1.03", "least_change_taken_as_resolved": "0.65 eV"}}, "failed": {"barrier for electrons": "an error in a change of 1.63 eV, against a bar of 0.50 and 1.60 for predicting no change"}}, "known_limit": "Against 12 measured cases on GaN and SiC, ten of this method's conduction edges were within about 0.8 eV, as often high as low. MgO's was about 3 eV too low, and that of an oxide of Al and Ti 1.5 eV too high. So a change in the barrier for electrons between insulators was no better than predicting none. Where our DFT code holds a lanthanide's 4f shell in the core, it uses pslibrary's PAW files with an added f projector. That projector was set by agreement with VASP, so a repeat in VASP isn't wholly independent.", "caveats": ["The learned potential treated Sm as Y. DFT has Sm with its 4f shell in the core, so the edges leave out any 4f levels.", "By our own rule, a cell is partly crystallised if its cations' strongest Bragg peak is over half a perfect crystal's. Glassy ones have 0.15 to 0.4 of it, and some lie between.", "The hybrid's gaps of these glasses can miss those of real films by about 2 eV either way. Silica's is 9.9 eV against a measured 8.9 (Afanas'ev and Stesmans, 2000), and MgO's barriers on GaN are 2.3 eV for holes and 0.1 for electrons, against a measured 1.2 and 2.8 (Supardan and colleagues, 2019)."], "quench_ps": 13.8, "partly_crystallised": false, "strongest_bragg_peak_of_the_cations": 0.301, "barriers_ev": {"electrons": 0.148, "holes": 2.584}, "r2scan_gap_at_one_k_point_ev": 2.166, "largest_force_left_ev_angstrom": 0.033, "structure_from_learned_potential": {"lattice_angstrom": [[9.228, 5.328, 0.0], [-9.228, 5.328, 0.0], [0.0, 0.0, 43.966]], "sites_fractional": [["Si", 0.9973, 0.4979, 0.6241], ["Si", 0.1772, 0.8489, 0.6238], ["Si", 0.9978, 0.9996, 0.6268], ["Si", 0.1621, 0.3349, 0.6241], ["Si", 0.3367, 0.6666, 0.6243], ["Si", 0.3308, 0.178, 0.6224], ["Si", 0.5082, 0.5041, 0.6233], ["Si", 0.67, 0.8314, 0.623], ["Si", 0.5067, 0.9946, 0.622], ["Si", 0.6601, 0.3241, 0.6223], ["Si", 0.8397, 0.6732, 0.6256], ["Si", 0.8328, 0.1654, 0.6245], ["C", 0.1678, 0.6705, 0.6112], ["C", 0.3425, 0.0107, 0.6094], ["C", 0.1603, 0.1666, 0.6098], ["C", 0.3351, 0.4992, 0.6102], ["C", 0.501, 0.8284, 0.6081], ["C", 0.5007, 0.336, 0.6079], ["C", 0.6733, 0.6678, 0.6088], ["C", 0.8354, 0.0006, 0.6099], ["C", 0.6684, 0.1639, 0.6082], ["C", 0.8308, 0.4995, 0.611], ["C", 0.0044, 0.8377, 0.6104], ["C", 0.9983, 0.3345, 0.609], ["Si", 0.1668, 0.6674, 0.567], ["Si", 0.3351, 0.0021, 0.5662], ["Si", 0.1645, 0.1661, 0.5665], ["Si", 0.3336, 0.4999, 0.5666], ["Si", 0.5001, 0.8322, 0.5657], ["Si", 0.5, 0.3338, 0.5656], ["Si", 0.6681, 0.6667, 0.5661], ["Si", 0.8342, 0.0003, 0.5667], ["Si", 0.6671, 0.166, 0.5658], ["Si", 0.8327, 0.5003, 0.5668], ["Si", 0.0003, 0.8342, 0.5668], ["Si", 0.9996, 0.3334, 0.5663], ["C", 0.1667, 0.5, 0.5518], ["C", 0.3333, 0.8333, 0.5518], ["C", 0.1667, 1.0, 0.5518], ["C", 0.3333, 0.3333, 0.5518], ["C", 0.5, 0.6667, 0.5518], ["C", 0.5, 0.1667, 0.5518], ["C", 0.6667, 0.5, 0.5518], ["C", 0.8333, 0.8333, 0.5518], ["C", 0.6667, 1.0, 0.5518], ["C", 0.8333, 0.3333, 0.5518], ["C", 0.0, 0.6667, 0.5518], ["C", 0.0, 0.1667, 0.5518], ["Si", 0.1667, 0.5, 0.5088], ["Si", 0.3333, 0.8333, 0.5088], ["Si", 0.1667, 1.0, 0.5088], ["Si", 0.3333, 0.3333, 0.5088], ["Si", 0.5, 0.6667, 0.5088], ["Si", 0.5, 0.1667, 0.5088], ["Si", 0.6667, 0.5, 0.5088], ["Si", 0.8333, 0.8333, 0.5088], ["Si", 0.6667, 1.0, 0.5088], ["Si", 0.8333, 0.3333, 0.5088], ["Si", 0.0, 0.6667, 0.5088], ["Si", 0.0, 0.1667, 0.5088], ["C", 0.1667, 0.6667, 0.4944], ["C", 0.3333, 0.0, 0.4944], ["C", 0.1667, 0.1667, 0.4944], ["C", 0.3333, 0.5, 0.4944], ["C", 0.5, 0.8333, 0.4944], ["C", 0.5, 0.3333, 0.4944], ["C", 0.6667, 0.6667, 0.4944], ["C", 0.8333, 0.0, 0.4944], ["C", 0.6667, 0.1667, 0.4944], ["C", 0.8333, 0.5, 0.4944], ["C", 0.0, 0.8333, 0.4944], ["C", 0.0, 0.3333, 0.4944], ["Si", 0.1667, 0.6667, 0.4515], ["Si", 0.3333, 0.0, 0.4515], ["Si", 0.1667, 0.1667, 0.4515], ["Si", 0.3333, 0.5, 0.4515], ["Si", 0.5, 0.8333, 0.4515], ["Si", 0.5, 0.3333, 0.4515], ["Si", 0.6667, 0.6667, 0.4515], ["Si", 0.8333, 0.0, 0.4515], ["Si", 0.6667, 0.1667, 0.4515], ["Si", 0.8333, 0.5, 0.4515], ["Si", 0.0, 0.8333, 0.4515], ["Si", 0.0, 0.3333, 0.4515], ["C", 1.0, 0.5, 0.4373], ["C", 0.1667, 0.8333, 0.4373], ["C", 0.0, 0.0, 0.4373], ["C", 0.1667, 0.3333, 0.4373], ["C", 0.3333, 0.6667, 0.4373], ["C", 0.3333, 0.1667, 0.4373], ["C", 0.5, 0.5, 0.4373], ["C", 0.6667, 0.8333, 0.4373], ["C", 0.5, 1.0, 0.4373], ["C", 0.6667, 0.3333, 0.4373], ["C", 0.8333, 0.6667, 0.4373], ["C", 0.8333, 0.1667, 0.4373], ["Si", 1.0, 0.5, 0.3942], ["Si", 0.1667, 0.8333, 0.3942], ["Si", 0.0, 0.0, 0.3942], ["Si", 0.1667, 0.3333, 0.3942], ["Si", 0.3333, 0.6667, 0.3942], ["Si", 0.3333, 0.1667, 0.3942], ["Si", 0.5, 0.5, 0.3942], ["Si", 0.6667, 0.8333, 0.3942], ["Si", 0.5, 1.0, 0.3942], ["Si", 0.6667, 0.3333, 0.3942], ["Si", 0.8333, 0.6667, 0.3942], ["Si", 0.8333, 0.1667, 0.3942], ["C", 0.1667, 0.6667, 0.3799], ["C", 0.3333, 0.0, 0.3799], ["C", 0.1667, 0.1667, 0.3799], ["C", 0.3333, 0.5, 0.3799], ["C", 0.5, 0.8333, 0.3799], ["C", 0.5, 0.3333, 0.3799], ["C", 0.6667, 0.6667, 0.3799], ["C", 0.8333, 0.0, 0.3799], ["C", 0.6667, 0.1667, 0.3799], ["C", 0.8333, 0.5, 0.3799], ["C", 0.0, 0.8333, 0.3799], ["C", 0.0, 0.3333, 0.3799], ["H", 0.1667, 0.6667, 0.3555], ["H", 0.3333, 0.0, 0.3555], ["H", 0.1667, 0.1667, 0.3555], ["H", 0.3333, 0.5, 0.3555], ["H", 0.5, 0.8333, 0.3555], ["H", 0.5, 0.3333, 0.3555], ["H", 0.6667, 0.6667, 0.3555], ["H", 0.8333, 0.0, 0.3555], ["H", 0.6667, 0.1667, 0.3555], ["H", 0.8333, 0.5, 0.3555], ["H", 0.0, 0.8333, 0.3555], ["H", 0.0, 0.3333, 0.3555], ["Si", 0.996, 0.4994, 0.0006], ["Si", 0.1666, 0.8391, 0.9997], ["Si", 0.9982, 0.0036, 0.9994], ["Si", 0.1631, 0.3325, 0.0004], ["Si", 0.3274, 0.6649, 0.9995], ["Si", 0.3358, 0.1694, 0.9995], ["Si", 0.4953, 0.5012, 0.0002], ["Si", 0.6653, 0.8362, 0.9983], ["Si", 0.4971, 0.0002, 0.9983], ["Si", 0.6669, 0.3465, 0.0015], ["Si", 0.8345, 0.6706, 0.0002], ["Si", 0.8291, 0.1711, 0.9986], ["C", 0.1651, 0.6694, 0.0139], ["C", 0.3346, 0.0021, 0.0142], ["C", 0.1663, 0.1672, 0.014], ["C", 0.33, 0.5013, 0.0142], ["C", 0.4974, 0.8334, 0.0128], ["C", 0.4975, 0.3377, 0.015], ["C", 0.6647, 0.6693, 0.0133], ["C", 0.8302, 0.0029, 0.0131], ["C", 0.6625, 0.1711, 0.0128], ["C", 0.8341, 0.5058, 0.0157], ["C", 0.9992, 0.8376, 0.014], ["C", 0.9965, 0.3322, 0.0144], ["Si", 0.1667, 0.6674, 0.057], ["Si", 0.3339, 0.0003, 0.057], ["Si", 0.1665, 0.1664, 0.057], ["Si", 0.3328, 0.5003, 0.0573], ["Si", 0.4995, 0.8334, 0.0566], ["Si", 0.4993, 0.334, 0.0575], ["Si", 0.6663, 0.6673, 0.0568], ["Si", 0.8328, 0.0005, 0.0566], ["Si", 0.6657, 0.1672, 0.0567], ["Si", 0.8336, 0.5012, 0.0578], ["Si", 0.9999, 0.8341, 0.0571], ["Si", 0.9991, 0.3326, 0.0572], ["C", 0.1667, 0.5, 0.0715], ["C", 0.3333, 0.8333, 0.0715], ["C", 0.1667, 1.0, 0.0715], ["C", 0.3333, 0.3333, 0.0715], ["C", 0.5, 0.6667, 0.0715], ["C", 0.5, 0.1667, 0.0715], ["C", 0.6667, 0.5, 0.0715], ["C", 0.8333, 0.8333, 0.0715], ["C", 0.6667, 1.0, 0.0715], ["C", 0.8333, 0.3333, 0.0715], ["C", 0.0, 0.6667, 0.0715], ["C", 0.0, 0.1667, 0.0715], ["Si", 0.1667, 0.5, 0.1145], ["Si", 0.3333, 0.8333, 0.1145], ["Si", 0.1667, 1.0, 0.1145], ["Si", 0.3333, 0.3333, 0.1145], ["Si", 0.5, 0.6667, 0.1145], ["Si", 0.5, 0.1667, 0.1145], ["Si", 0.6667, 0.5, 0.1145], ["Si", 0.8333, 0.8333, 0.1145], ["Si", 0.6667, 1.0, 0.1145], ["Si", 0.8333, 0.3333, 0.1145], ["Si", 0.0, 0.6667, 0.1145], ["Si", 0.0, 0.1667, 0.1145], ["C", 0.1667, 0.6667, 0.1289], ["C", 0.3333, 0.0, 0.1289], ["C", 0.1667, 0.1667, 0.1289], ["C", 0.3333, 0.5, 0.1289], ["C", 0.5, 0.8333, 0.1289], ["C", 0.5, 0.3333, 0.1289], ["C", 0.6667, 0.6667, 0.1289], ["C", 0.8333, 0.0, 0.1289], ["C", 0.6667, 0.1667, 0.1289], ["C", 0.8333, 0.5, 0.1289], ["C", 0.0, 0.8333, 0.1289], ["C", 0.0, 0.3333, 0.1289], ["Si", 0.1667, 0.6667, 0.1718], ["Si", 0.3333, 0.0, 0.1718], ["Si", 0.1667, 0.1667, 0.1718], ["Si", 0.3333, 0.5, 0.1718], ["Si", 0.5, 0.8333, 0.1718], ["Si", 0.5, 0.3333, 0.1718], ["Si", 0.6667, 0.6667, 0.1718], ["Si", 0.8333, 0.0, 0.1718], ["Si", 0.6667, 0.1667, 0.1718], ["Si", 0.8333, 0.5, 0.1718], ["Si", 0.0, 0.8333, 0.1718], ["Si", 0.0, 0.3333, 0.1718], ["C", 1.0, 0.5, 0.186], ["C", 0.1667, 0.8333, 0.186], ["C", 0.0, 0.0, 0.186], ["C", 0.1667, 0.3333, 0.186], ["C", 0.3333, 0.6667, 0.186], ["C", 0.3333, 0.1667, 0.186], ["C", 0.5, 0.5, 0.186], ["C", 0.6667, 0.8333, 0.186], ["C", 0.5, 1.0, 0.186], ["C", 0.6667, 0.3333, 0.186], ["C", 0.8333, 0.6667, 0.186], ["C", 0.8333, 0.1667, 0.186], ["Si", 1.0, 0.5, 0.2291], ["Si", 0.1667, 0.8333, 0.2291], ["Si", 0.0, 0.0, 0.2291], ["Si", 0.1667, 0.3333, 0.2291], ["Si", 0.3333, 0.6667, 0.2291], ["Si", 0.3333, 0.1667, 0.2291], ["Si", 0.5, 0.5, 0.2291], ["Si", 0.6667, 0.8333, 0.2291], ["Si", 0.5, 1.0, 0.2291], ["Si", 0.6667, 0.3333, 0.2291], ["Si", 0.8333, 0.6667, 0.2291], ["Si", 0.8333, 0.1667, 0.2291], ["C", 0.1667, 0.6667, 0.2434], ["C", 0.3333, 0.0, 0.2434], ["C", 0.1667, 0.1667, 0.2434], ["C", 0.3333, 0.5, 0.2434], ["C", 0.5, 0.8333, 0.2434], ["C", 0.5, 0.3333, 0.2434], ["C", 0.6667, 0.6667, 0.2434], ["C", 0.8333, 0.0, 0.2434], ["C", 0.6667, 0.1667, 0.2434], ["C", 0.8333, 0.5, 0.2434], ["C", 0.0, 0.8333, 0.2434], ["C", 0.0, 0.3333, 0.2434], ["H", 0.1667, 0.6667, 0.2678], ["H", 0.3333, 0.0, 0.2678], ["H", 0.1667, 0.1667, 0.2678], ["H", 0.3333, 0.5, 0.2678], ["H", 0.5, 0.8333, 0.2678], ["H", 0.5, 0.3333, 0.2678], ["H", 0.6667, 0.6667, 0.2678], ["H", 0.8333, 0.0, 0.2678], ["H", 0.6667, 0.1667, 0.2678], ["H", 0.8333, 0.5, 0.2678], ["H", 0.0, 0.8333, 0.2678], ["H", 0.0, 0.3333, 0.2678], ["O", 0.1513, 0.4238, 0.7839], ["O", 0.9962, 0.0094, 0.9618], ["O", 0.8, 0.3812, 0.7186], ["Sm", 0.6457, 0.2127, 0.9349], ["Sm", 0.5991, 0.7089, 0.8653], ["O", 0.5017, 0.3547, 0.7187], ["O", 0.6327, 0.2954, 0.6592], ["O", 0.9885, 0.4939, 0.9646], ["O", 0.322, 0.6575, 0.9609], ["O", 0.815, 0.1633, 0.7669], ["O", 0.5784, 0.2768, 0.8454], ["O", 0.141, 0.4698, 0.9049], ["O", 0.4149, 0.942, 0.8414], ["Hf", 0.9668, 0.3989, 0.8769], ["O", 0.1653, 0.3194, 0.7272], ["O", 0.1685, 0.3359, 0.9635], ["O", 0.7437, 0.8812, 0.718], ["O", 0.3559, 0.3551, 0.7841], ["Sm", 0.4171, 0.1841, 0.8055], ["Sm", 0.5559, 0.5233, 0.7559], ["O", 0.4274, 0.5768, 0.7246], ["Sm", 0.6957, 0.4808, 0.6886], ["Sm", 0.9717, 0.316, 0.6938], ["O", 0.8328, 0.1696, 0.6612], ["O", 0.0031, 0.0105, 0.7381], ["Sm", 0.8468, 0.0313, 0.9285], ["O", 0.6362, 0.933, 0.8998], ["O", 0.7626, 0.6223, 0.8391], ["Sm", 0.0525, 0.0744, 0.8485], ["O", 0.9613, 0.5486, 0.8472], ["O", 0.4951, 0.0322, 0.7851], ["Hf", 0.442, 0.2985, 0.8781], ["Hf", 0.2911, 0.4512, 0.9295], ["Hf", 0.4776, 0.8325, 0.8063], ["O", 0.2815, 0.2019, 0.8424], ["O", 0.6218, 0.3746, 0.785], ["O", 0.2942, 0.2898, 0.9088], ["O", 0.4816, 0.633, 0.9128], ["O", 0.084, 0.8782, 0.8493], ["O", 0.5849, 0.76, 0.7782], ["O", 0.0061, 0.1202, 0.7969], ["Sm", 0.7972, 0.9492, 0.7648], ["O", 0.6624, 0.8425, 0.9601], ["O", 0.2061, 0.8843, 0.6606], ["Hf", 0.2595, 0.5709, 0.7471], ["O", 0.9938, 0.4927, 0.6619], ["O", 0.8515, 0.6843, 0.664], ["O", 0.9197, 0.5375, 0.9022], ["Sm", 0.4372, 0.105, 0.6803], ["O", 0.0669, 0.7916, 0.7208], ["Hf", 0.9223, 0.6925, 0.8735], ["Sm", 0.2951, 0.4356, 0.8263], ["O", 0.5242, 0.5043, 0.6605], ["O", 0.0052, 0.0529, 0.8958], ["O", 0.0681, 0.3154, 0.8443], ["Sm", 0.1761, 0.0408, 0.9311], ["O", 0.3462, 0.1674, 0.9631], ["O", 0.2914, 0.7282, 0.7787], ["O", 0.4906, 0.5024, 0.962], ["O", 0.3243, 0.2013, 0.6595], ["Sm", 0.3044, 0.9117, 0.7511], ["O", 0.6711, 0.377, 0.9647], ["O", 0.4064, 0.667, 0.835], ["O", 0.606, 0.3773, 0.9086], ["O", 0.3236, 0.7927, 0.9037], ["O", 0.4904, 0.0584, 0.7234], ["O", 0.1677, 0.8496, 0.9628], ["Sm", 0.5357, 0.8182, 0.6934], ["O", 0.1512, 0.3398, 0.6615], ["O", 0.6716, 0.8195, 0.6592], ["O", 0.5133, 0.9776, 0.6593], ["Hf", 0.4855, 0.8138, 0.9313], ["O", 0.0827, 0.5235, 0.724], ["Sm", 0.9299, 0.578, 0.7458], ["Hf", 0.9139, 0.8609, 0.7019], ["O", 0.252, 0.0727, 0.7704], ["O", 0.8291, 0.6689, 0.9628], ["Hf", 0.268, 0.9007, 0.8736], ["Hf", 0.7611, 0.4417, 0.8233], ["Sm", 0.1595, 0.6933, 0.685], ["O", 0.3797, 0.0852, 0.895], ["O", 0.8136, 0.1705, 0.9612], ["Hf", 0.1562, 0.1895, 0.762], ["O", 0.3392, 0.6692, 0.6618], ["O", 0.9908, 0.9859, 0.6647], ["O", 0.7708, 0.6389, 0.7302], ["O", 0.761, 0.6969, 0.8989], ["Hf", 0.953, 0.2953, 0.8007], ["Sm", 0.1095, 0.6585, 0.933], ["Sm", 0.6533, 0.2216, 0.7521], ["O", 0.0915, 0.8249, 0.9041], ["Hf", 0.6677, 0.5546, 0.9347], ["O", 0.329, 0.7613, 0.7198], ["Sm", 0.3372, 0.3814, 0.6906], ["Sm", 0.6428, 0.0834, 0.8594], ["O", 0.8147, 0.2758, 0.8354], ["O", 0.4693, 0.4777, 0.8591], ["O", 0.5035, 0.9919, 0.9597], ["O", 0.8933, 0.4468, 0.7872], ["O", 0.8006, 0.2244, 0.8973], ["O", 0.6715, 0.9285, 0.8327]]}, "structure_after_r2scan": {"lattice_angstrom": [[9.228, 5.328, 0.0], [-9.228, 5.328, 0.0], [0.0, 0.0, 43.966]], "sites_fractional": [["Si", 0.9918, 0.4927, 0.6242], ["Si", 0.1754, 0.849, 0.6237], ["Si", 0.9983, 0.0003, 0.6255], ["Si", 0.1607, 0.333, 0.6232], ["Si", 0.3398, 0.6644, 0.6241], ["Si", 0.3301, 0.1768, 0.6213], ["Si", 0.5125, 0.5039, 0.6219], ["Si", 0.6703, 0.8316, 0.6223], ["Si", 0.5035, 0.9941, 0.6215], ["Si", 0.6576, 0.3207, 0.6214], ["Si", 0.8406, 0.6749, 0.6245], ["Si", 0.8297, 0.1618, 0.6236], ["C", 0.1668, 0.6681, 0.6125], ["C", 0.3403, 0.009, 0.6089], ["C", 0.1601, 0.1664, 0.6089], ["C", 0.336, 0.4972, 0.61], ["C", 0.5007, 0.8284, 0.6079], ["C", 0.5004, 0.3342, 0.6071], ["C", 0.6744, 0.6692, 0.6079], ["C", 0.8351, 0.9999, 0.609], ["C", 0.6668, 0.1619, 0.6075], ["C", 0.8285, 0.4983, 0.6109], ["C", 0.0046, 0.838, 0.6096], ["C", 0.9963, 0.3324, 0.6088], ["Si", 0.1665, 0.6669, 0.5673], ["Si", 0.3347, 0.002, 0.5659], ["Si", 0.1644, 0.1661, 0.5661], ["Si", 0.334, 0.4994, 0.5664], ["Si", 0.5002, 0.8322, 0.5657], ["Si", 0.5, 0.3334, 0.5652], ["Si", 0.6685, 0.6671, 0.5657], ["Si", 0.8342, 0.0002, 0.5663], ["Si", 0.6668, 0.1655, 0.5654], ["Si", 0.8321, 0.4999, 0.5667], ["Si", 0.0003, 0.8344, 0.5665], ["Si", 0.999, 0.3328, 0.5661], ["C", 0.1667, 0.5, 0.5518], ["C", 0.3333, 0.8333, 0.5518], ["C", 0.1667, 1.0, 0.5518], ["C", 0.3333, 0.3333, 0.5518], ["C", 0.5, 0.6667, 0.5518], ["C", 0.5, 0.1667, 0.5518], ["C", 0.6667, 0.5, 0.5518], ["C", 0.8333, 0.8333, 0.5518], ["C", 0.6667, 1.0, 0.5518], ["C", 0.8333, 0.3333, 0.5518], ["C", 0.0, 0.6667, 0.5518], ["C", 0.0, 0.1667, 0.5518], ["Si", 0.1667, 0.5, 0.5088], ["Si", 0.3333, 0.8333, 0.5088], ["Si", 0.1667, 1.0, 0.5088], ["Si", 0.3333, 0.3333, 0.5088], ["Si", 0.5, 0.6667, 0.5088], ["Si", 0.5, 0.1667, 0.5088], ["Si", 0.6667, 0.5, 0.5088], ["Si", 0.8333, 0.8333, 0.5088], ["Si", 0.6667, 1.0, 0.5088], ["Si", 0.8333, 0.3333, 0.5088], ["Si", 0.0, 0.6667, 0.5088], ["Si", 0.0, 0.1667, 0.5088], ["C", 0.1667, 0.6667, 0.4944], ["C", 0.3333, 0.0, 0.4944], ["C", 0.1667, 0.1667, 0.4944], ["C", 0.3333, 0.5, 0.4944], ["C", 0.5, 0.8333, 0.4944], ["C", 0.5, 0.3333, 0.4944], ["C", 0.6667, 0.6667, 0.4944], ["C", 0.8333, 0.0, 0.4944], ["C", 0.6667, 0.1667, 0.4944], ["C", 0.8333, 0.5, 0.4944], ["C", 0.0, 0.8333, 0.4944], ["C", 0.0, 0.3333, 0.4944], ["Si", 0.1667, 0.6667, 0.4515], ["Si", 0.3333, 0.0, 0.4515], ["Si", 0.1667, 0.1667, 0.4515], ["Si", 0.3333, 0.5, 0.4515], ["Si", 0.5, 0.8333, 0.4515], ["Si", 0.5, 0.3333, 0.4515], ["Si", 0.6667, 0.6667, 0.4515], ["Si", 0.8333, 0.0, 0.4515], ["Si", 0.6667, 0.1667, 0.4515], ["Si", 0.8333, 0.5, 0.4515], ["Si", 0.0, 0.8333, 0.4515], ["Si", 0.0, 0.3333, 0.4515], ["C", 1.0, 0.5, 0.4373], ["C", 0.1667, 0.8333, 0.4373], ["C", 0.0, 0.0, 0.4373], ["C", 0.1667, 0.3333, 0.4373], ["C", 0.3333, 0.6667, 0.4373], ["C", 0.3333, 0.1667, 0.4373], ["C", 0.5, 0.5, 0.4373], ["C", 0.6667, 0.8333, 0.4373], ["C", 0.5, 1.0, 0.4373], ["C", 0.6667, 0.3333, 0.4373], ["C", 0.8333, 0.6667, 0.4373], ["C", 0.8333, 0.1667, 0.4373], ["Si", 1.0, 0.5, 0.3942], ["Si", 0.1667, 0.8333, 0.3942], ["Si", 0.0, 0.0, 0.3942], ["Si", 0.1667, 0.3333, 0.3942], ["Si", 0.3333, 0.6667, 0.3942], ["Si", 0.3333, 0.1667, 0.3942], ["Si", 0.5, 0.5, 0.3942], ["Si", 0.6667, 0.8333, 0.3942], ["Si", 0.5, 1.0, 0.3942], ["Si", 0.6667, 0.3333, 0.3942], ["Si", 0.8333, 0.6667, 0.3942], ["Si", 0.8333, 0.1667, 0.3942], ["C", 0.1667, 0.6667, 0.3799], ["C", 0.3333, 0.0, 0.3799], ["C", 0.1667, 0.1667, 0.3799], ["C", 0.3333, 0.5, 0.3799], ["C", 0.5, 0.8333, 0.3799], ["C", 0.5, 0.3333, 0.3799], ["C", 0.6667, 0.6667, 0.3799], ["C", 0.8333, 0.0, 0.3799], ["C", 0.6667, 0.1667, 0.3799], ["C", 0.8333, 0.5, 0.3799], ["C", 0.0, 0.8333, 0.3799], ["C", 0.0, 0.3333, 0.3799], ["H", 0.1667, 0.6667, 0.3555], ["H", 0.3333, 0.0, 0.3555], ["H", 0.1667, 0.1667, 0.3555], ["H", 0.3333, 0.5, 0.3555], ["H", 0.5, 0.8333, 0.3555], ["H", 0.5, 0.3333, 0.3555], ["H", 0.6667, 0.6667, 0.3555], ["H", 0.8333, 0.0, 0.3555], ["H", 0.6667, 0.1667, 0.3555], ["H", 0.8333, 0.5, 0.3555], ["H", 0.0, 0.8333, 0.3555], ["H", 0.0, 0.3333, 0.3555], ["Si", 0.9946, 0.4942, 0.0012], ["Si", 0.1667, 0.8354, 0.0004], ["Si", 0.0001, 0.0007, 0.0003], ["Si", 0.1638, 0.329, 0.0008], ["Si", 0.3291, 0.661, 0.0001], ["Si", 0.3395, 0.1667, 1.0], ["Si", 0.4957, 0.4972, 0.0011], ["Si", 0.6671, 0.8324, 0.9992], ["Si", 0.4968, 0.9943, 0.9986], ["Si", 0.6677, 0.3452, 0.0019], ["Si", 0.8353, 0.6679, 0.0005], ["Si", 0.8301, 0.1686, 0.9995], ["C", 0.1653, 0.6655, 0.0137], ["C", 0.3351, 0.9983, 0.0144], ["C", 0.1688, 0.165, 0.0141], ["C", 0.3302, 0.4978, 0.0146], ["C", 0.4985, 0.8297, 0.0132], ["C", 0.4985, 0.3349, 0.0157], ["C", 0.6655, 0.6659, 0.0138], ["C", 0.8315, 0.0005, 0.0135], ["C", 0.6622, 0.1684, 0.0126], ["C", 0.8349, 0.5035, 0.0161], ["C", 0.9997, 0.8345, 0.0145], ["C", 0.9979, 0.3293, 0.0149], ["Si", 0.1666, 0.6666, 0.057], ["Si", 0.334, 0.9997, 0.0571], ["Si", 0.1671, 0.1662, 0.0571], ["Si", 0.3327, 0.4996, 0.0575], ["Si", 0.4995, 0.8326, 0.0569], ["Si", 0.4994, 0.3335, 0.0578], ["Si", 0.6665, 0.6666, 0.0571], ["Si", 0.8331, 0.0001, 0.0569], ["Si", 0.6653, 0.1668, 0.0567], ["Si", 0.8337, 0.5009, 0.058], ["Si", 0.9999, 0.8334, 0.0573], ["Si", 0.9994, 0.332, 0.0574], ["C", 0.1667, 0.5, 0.0715], ["C", 0.3333, 0.8333, 0.0715], ["C", 0.1667, 1.0, 0.0715], ["C", 0.3333, 0.3333, 0.0715], ["C", 0.5, 0.6667, 0.0715], ["C", 0.5, 0.1667, 0.0715], ["C", 0.6667, 0.5, 0.0715], ["C", 0.8333, 0.8333, 0.0715], ["C", 0.6667, 1.0, 0.0715], ["C", 0.8333, 0.3333, 0.0715], ["C", 0.0, 0.6667, 0.0715], ["C", 0.0, 0.1667, 0.0715], ["Si", 0.1667, 0.5, 0.1145], ["Si", 0.3333, 0.8333, 0.1145], ["Si", 0.1667, 1.0, 0.1145], ["Si", 0.3333, 0.3333, 0.1145], ["Si", 0.5, 0.6667, 0.1145], ["Si", 0.5, 0.1667, 0.1145], ["Si", 0.6667, 0.5, 0.1145], ["Si", 0.8333, 0.8333, 0.1145], ["Si", 0.6667, 1.0, 0.1145], ["Si", 0.8333, 0.3333, 0.1145], ["Si", 0.0, 0.6667, 0.1145], ["Si", 0.0, 0.1667, 0.1145], ["C", 0.1667, 0.6667, 0.1289], ["C", 0.3333, 0.0, 0.1289], ["C", 0.1667, 0.1667, 0.1289], ["C", 0.3333, 0.5, 0.1289], ["C", 0.5, 0.8333, 0.1289], ["C", 0.5, 0.3333, 0.1289], ["C", 0.6667, 0.6667, 0.1289], ["C", 0.8333, 0.0, 0.1289], ["C", 0.6667, 0.1667, 0.1289], ["C", 0.8333, 0.5, 0.1289], ["C", 0.0, 0.8333, 0.1289], ["C", 0.0, 0.3333, 0.1289], ["Si", 0.1667, 0.6667, 0.1718], ["Si", 0.3333, 0.0, 0.1718], ["Si", 0.1667, 0.1667, 0.1718], ["Si", 0.3333, 0.5, 0.1718], ["Si", 0.5, 0.8333, 0.1718], ["Si", 0.5, 0.3333, 0.1718], ["Si", 0.6667, 0.6667, 0.1718], ["Si", 0.8333, 0.0, 0.1718], ["Si", 0.6667, 0.1667, 0.1718], ["Si", 0.8333, 0.5, 0.1718], ["Si", 0.0, 0.8333, 0.1718], ["Si", 0.0, 0.3333, 0.1718], ["C", 1.0, 0.5, 0.186], ["C", 0.1667, 0.8333, 0.186], ["C", 0.0, 0.0, 0.186], ["C", 0.1667, 0.3333, 0.186], ["C", 0.3333, 0.6667, 0.186], ["C", 0.3333, 0.1667, 0.186], ["C", 0.5, 0.5, 0.186], ["C", 0.6667, 0.8333, 0.186], ["C", 0.5, 1.0, 0.186], ["C", 0.6667, 0.3333, 0.186], ["C", 0.8333, 0.6667, 0.186], ["C", 0.8333, 0.1667, 0.186], ["Si", 1.0, 0.5, 0.2291], ["Si", 0.1667, 0.8333, 0.2291], ["Si", 0.0, 0.0, 0.2291], ["Si", 0.1667, 0.3333, 0.2291], ["Si", 0.3333, 0.6667, 0.2291], ["Si", 0.3333, 0.1667, 0.2291], ["Si", 0.5, 0.5, 0.2291], ["Si", 0.6667, 0.8333, 0.2291], ["Si", 0.5, 1.0, 0.2291], ["Si", 0.6667, 0.3333, 0.2291], ["Si", 0.8333, 0.6667, 0.2291], ["Si", 0.8333, 0.1667, 0.2291], ["C", 0.1667, 0.6667, 0.2434], ["C", 0.3333, 0.0, 0.2434], ["C", 0.1667, 0.1667, 0.2434], ["C", 0.3333, 0.5, 0.2434], ["C", 0.5, 0.8333, 0.2434], ["C", 0.5, 0.3333, 0.2434], ["C", 0.6667, 0.6667, 0.2434], ["C", 0.8333, 0.0, 0.2434], ["C", 0.6667, 0.1667, 0.2434], ["C", 0.8333, 0.5, 0.2434], ["C", 0.0, 0.8333, 0.2434], ["C", 0.0, 0.3333, 0.2434], ["H", 0.1667, 0.6667, 0.2678], ["H", 0.3333, 0.0, 0.2678], ["H", 0.1667, 0.1667, 0.2678], ["H", 0.3333, 0.5, 0.2678], ["H", 0.5, 0.8333, 0.2678], ["H", 0.5, 0.3333, 0.2678], ["H", 0.6667, 0.6667, 0.2678], ["H", 0.8333, 0.0, 0.2678], ["H", 0.6667, 0.1667, 0.2678], ["H", 0.8333, 0.5, 0.2678], ["H", 0.0, 0.8333, 0.2678], ["H", 0.0, 0.3333, 0.2678], ["O", 0.1523, 0.4056, 0.7833], ["O", 0.0007, 0.0045, 0.9629], ["O", 0.8086, 0.3753, 0.7194], ["Sm", 0.6397, 0.2055, 0.9361], ["Sm", 0.6152, 0.7065, 0.8654], ["O", 0.5054, 0.3364, 0.7169], ["O", 0.628, 0.2858, 0.658], ["O", 0.98, 0.479, 0.9653], ["O", 0.3265, 0.6495, 0.9612], ["O", 0.8288, 0.1518, 0.7658], ["O", 0.5885, 0.2686, 0.8471], ["O", 0.1523, 0.4584, 0.9046], ["O", 0.4145, 0.931, 0.8398], ["Hf", 0.9749, 0.3849, 0.8778], ["O", 0.1783, 0.3217, 0.7275], ["O", 0.1687, 0.3285, 0.9636], ["O", 0.7608, 0.8806, 0.7169], ["O", 0.3598, 0.3409, 0.7852], ["Sm", 0.4186, 0.1656, 0.8067], ["Sm", 0.5645, 0.5155, 0.7572], ["O", 0.4376, 0.5715, 0.7253], ["Sm", 0.7144, 0.4795, 0.6872], ["Sm", 0.9659, 0.2941, 0.695], ["O", 0.8219, 0.1568, 0.6603], ["O", 0.0218, 0.0147, 0.7352], ["Sm", 0.8527, 0.0309, 0.9291], ["O", 0.6406, 0.9147, 0.8997], ["O", 0.779, 0.6153, 0.8383], ["Sm", 0.0506, 0.0533, 0.848], ["O", 0.9716, 0.5332, 0.8474], ["O", 0.5027, 0.0131, 0.7852], ["Hf", 0.4511, 0.2918, 0.8789], ["Hf", 0.2998, 0.4405, 0.9307], ["Hf", 0.4826, 0.8188, 0.8062], ["O", 0.2863, 0.1888, 0.8448], ["O", 0.6287, 0.3627, 0.7868], ["O", 0.3036, 0.282, 0.9094], ["O", 0.4967, 0.621, 0.9146], ["O", 0.0949, 0.8612, 0.8486], ["O", 0.5871, 0.7393, 0.7794], ["O", 0.0179, 0.1073, 0.7959], ["Sm", 0.8101, 0.933, 0.7654], ["O", 0.6652, 0.8339, 0.961], ["O", 0.2, 0.8846, 0.6605], ["Hf", 0.2622, 0.5536, 0.7462], ["O", 0.975, 0.4782, 0.662], ["O", 0.8628, 0.6927, 0.6628], ["O", 0.9258, 0.5215, 0.902], ["Sm", 0.433, 0.1082, 0.6828], ["O", 0.0768, 0.7901, 0.7196], ["Hf", 0.9327, 0.6775, 0.8737], ["Sm", 0.2992, 0.427, 0.8274], ["O", 0.5424, 0.5075, 0.6587], ["O", 0.0153, 0.044, 0.8964], ["O", 0.0682, 0.2987, 0.8446], ["Sm", 0.181, 0.0305, 0.932], ["O", 0.361, 0.1665, 0.9636], ["O", 0.2955, 0.7079, 0.7792], ["O", 0.488, 0.4945, 0.9632], ["O", 0.3231, 0.2034, 0.658], ["Sm", 0.3101, 0.8945, 0.7505], ["O", 0.6715, 0.3802, 0.9652], ["O", 0.4108, 0.6633, 0.837], ["O", 0.6133, 0.3811, 0.9089], ["O", 0.336, 0.7816, 0.9031], ["O", 0.5129, 0.0304, 0.7221], ["O", 0.1692, 0.8439, 0.9635], ["Sm", 0.5486, 0.8378, 0.694], ["O", 0.1462, 0.3371, 0.6605], ["O", 0.6754, 0.8202, 0.6583], ["O", 0.5037, 0.976, 0.6585], ["Hf", 0.4929, 0.8028, 0.9324], ["O", 0.086, 0.5125, 0.7236], ["Sm", 0.9425, 0.5765, 0.7478], ["Hf", 0.9291, 0.8633, 0.6995], ["O", 0.2681, 0.0723, 0.7665], ["O", 0.8314, 0.6686, 0.9632], ["Hf", 0.2787, 0.8898, 0.8741], ["Hf", 0.7688, 0.4272, 0.8243], ["Sm", 0.1614, 0.6827, 0.6824], ["O", 0.403, 0.0775, 0.8948], ["O", 0.8145, 0.1679, 0.9623], ["Hf", 0.1674, 0.1865, 0.761], ["O", 0.3489, 0.6603, 0.6616], ["O", 0.9963, 0.9933, 0.6634], ["O", 0.7814, 0.6374, 0.7312], ["O", 0.7778, 0.6911, 0.8991], ["Hf", 0.9576, 0.279, 0.801], ["Sm", 0.1168, 0.6463, 0.9344], ["Sm", 0.6611, 0.21, 0.7527], ["O", 0.1015, 0.8134, 0.9034], ["Hf", 0.6677, 0.5549, 0.9356], ["O", 0.3277, 0.7393, 0.7195], ["Sm", 0.3476, 0.3945, 0.6876], ["Sm", 0.6437, 0.0714, 0.8606], ["O", 0.8189, 0.2611, 0.8356], ["O", 0.4841, 0.469, 0.8584], ["O", 0.5012, 0.977, 0.9601], ["O", 0.897, 0.4275, 0.7882], ["O", 0.8106, 0.2126, 0.8986], ["O", 0.6825, 0.9194, 0.8314]]}, "definitions": "The barrier for holes is the channel's valence edge less the insulator's, and that for electrons is the insulator's conduction edge less the channel's. By our own rule, the glass's valence edge passes over one filled level for every 20 anions, which in oxides usually puts it 0.2 to 0.7 eV under the highest, and with nitrogen can put it further. Its conduction edge passes over up to as many empty levels that are spread over fewer than ten atoms.", "run_times": ["r²SCAN and HSE06 on the channel's crystal in our DFT code (8 atoms): 8 s on 16 vCPUs (Intel Xeon).", "melt, quench and vibrations of the glass with PET-MAD, 6 runs (100 atoms): 1,851 to 1,987 s each on 4 vCPUs (AMD EPYC).", "r²SCAN relaxation of the glass in our DFT code, 6 runs (100 atoms): 214 to 897 s each on 16 vCPUs (Intel Xeon).", "levels of the glass in our DFT code, once with HSE06 and twice with dielectric-dependent PBE0, 6 runs (100 atoms): 527 to 789 s each on 16 vCPUs (Intel Xeon).", "melt and quench of the insulator on the channel with PET-MAD, 10 runs (269 atoms): 707 to 1,552 s each on 16 vCPUs (AMD EPYC, Intel Xeon).", "r²SCAN relaxation of the stack in our DFT code, 10 runs (365 atoms): 234 to 683 s each on 16 vCPUs (AMD EPYC, Intel Xeon)."]}